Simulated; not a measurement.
{"formula": "Ba6IrAu2", "space_group": "Pnnm", "property": "relaxed structure and formation energy", "method": {"name": "r²SCAN", "program": "our DFT code", "known_error": "On alloys and other crystals with few anions or none in our tests, it missed measured formation enthalpies by 0.05 eV per atom and volumes by 1.5% on average. Its competing phases and elements may have used any of our builds. Put on one zero, their energies agreed within 0.13 meV per atom in nine of ten, but about one magnetic run in fifty ended in another state."}, "notes": ["A learned potential took the relaxation's first steps, and DFT finished it. No distortion of lower symmetry was looked for, except any that an order of spins or orbitals brings, so the crystal may be unstable against one.", "The values with spin–orbit coupling rest on a further run, with no atom moved. All the others leave it out. In our tests on six compounds, our DFT code and VASP differed by 0.01 eV per atom on average in the coupling's effect on the formation energy.", "The hull is built from a list of measured and predicted phases of these elements, in the same method. Most of those were relaxed by a learned potential and then loosely by DFT, which in a few left the potential's cell as it was.", "In our tests the cohesive energies of 22 transition metals missed by 0.4 eV per atom on average, and a compound carries its elements' errors in proportion.", "The states at the Fermi level are averaged over about 0.1 eV.", "A label such as Ba1 counts that element's sites, in the structure's order.", "The formation energy is relative to bcc Ba, fcc Ir and fcc Au.", "Our list of phases has no other structure of this formula, so none was compared."], "values": {"formation_energy_eV_per_atom": -0.487, "energy_above_hull_meV_per_atom": 0, "cohesive_energy_eV_per_atom": 3.4, "band_gap_eV": 0.0, "states_at_fermi_level_per_eV_per_atom": 0.54, "unenhanced_sommerfeld_coefficient_mJ_per_K2_per_mol_of_atoms": 1.28, "density_g_per_cm3": 5.55, "volume_Å3_per_atom": 46.85, "magnetic_order": "none", "formation_energy_with_spin_orbit_eV_per_atom": -0.467, "band_gap_with_spin_orbit_eV": 0.0, "states_at_fermi_level_with_spin_orbit_per_eV_per_atom": 0.57, "dimensions_of_bonding": 3, "is_polar": false, "nearest_neighbours_Å": {"Ba–Ir": 3.05, "Ba–Au": 3.29}, "neighbours": {"Ba1": "1 Ir at 3.05 Å and 2 Au at 3.30 Å", "Ba2": "1 Ir at 3.06 Å and 2 Au at 3.29 and 3.31 Å", "Ir": "6 Ba (2 at 3.05 and 4 at 3.06 Å) [octahedron]", "Au": "6 Ba (2 at 3.29, 2 at 3.30 and 2 at 3.31 Å) [octahedron, angles 80 to 94°]"}, "lowest_mixture_of_other_formulas": [{"formula": "Ba8IrAu3", "space_group": "C222", "share_of_atoms": 0.889, "formation_energy_eV_per_atom": -0.504, "structure_is_from": "Alexandria"}, {"formula": "Ba4Ir", "space_group": "Cmmm", "share_of_atoms": 0.058, "formation_energy_eV_per_atom": -0.211, "structure_is_from": "OQMD"}, {"formula": "Ba12Ir11", "space_group": "C2/m", "share_of_atoms": 0.053, "formation_energy_eV_per_atom": -0.313, "structure_is_from": "our own calculations"}], "energy_above_that_mixture_meV_per_atom": -10}, "structure": {"cell": {"a": 7.648, "b": 8.08, "c": 13.646}, "sites": [["Ba", "4g", 0.2191, 0.3147, 0], ["Ba", "8h", 0.2295, 0.8426, 0.158], ["Ir", "2a", 0, 0, 0], ["Au", "4f", 0, 0.5, 0.1774]], "relaxed_in": "r²SCAN", "before_relaxation": {"source": "a calculated one from the Alexandria database", "space_group": "Pnnm", "cell": {"a": 7.626, "b": 8.164, "c": 13.803}, "sites": [["Ba", "4g", 0.2236, 0.3156, 0], ["Ba", "8h", 0.2322, 0.8414, 0.158], ["Ir", "2a", 0, 0, 0], ["Au", "4f", 0, 0.5, 0.1764]]}}, "notes_on_the_results": {"notes": ["The relaxed crystal is itself among the listed phases, one from Alexandria.", "No lower state came from starting with parallel spins."]}, "run_times": {"relaxation_and_ground_state": ["The learned potential PET-MAD, first guess at the structure, which DFT may not use (18 atoms): 11 s on 4 vCPUs (Intel Xeon).", "Our DFT code, r²SCAN single point, 2 runs (18 atoms): 40 s (48 k-points, light settings) and 92 s (18 k-points, spin-polarised) on 4 vCPUs (Intel Xeon).", "Our DFT code, r²SCAN single point, 2 runs (18 atoms, 48 k-points, spin-polarised, light settings): 23 to 41 s each on 16 vCPUs (Intel Xeon).", "Our DFT code, r²SCAN relaxation, 2 runs (18 atoms): 27 s (120 k-points, 2 steps) and 29 s (48 k-points, 5 steps) on 16 vCPUs (Intel Xeon).", "Our DFT code, r²SCAN single point with band energies (18 atoms, 75 k-points, bands at 80 k-points): 45 s on 16 vCPUs (Intel Xeon).", "Our DFT code, r²SCAN single point with density of states (18 atoms, 24 k-points, 192-point k-mesh for the density of states): 18 s on 16 vCPUs (AMD EPYC).", "Our DFT code, r²SCAN+SOC single point with density of states (18 atoms, 24 k-points, 192-point k-mesh for the density of states): 72 s on 16 vCPUs (Intel Xeon).", "Together these used 78 vCPU-minutes."]}}